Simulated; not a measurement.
{"formula": "SrCa2Sn9", "space_group": "P4/mmm", "property": "orbital make-up of the electronic states", "method": {"name": "r²SCAN, with Löwdin's projections of the states", "program": "our DFT code", "known_error": "In our tests on 61 crystals, our DFT code and VASP agreed within 0.05 eV on a centre and 1 point on a share nine times in ten, but another choice of orbitals often changes a share by 10 to 60% of itself, and typically moves a centre by 0.1 eV, or by 0.3 for an early metal's d and 0.7 for a metal's p."}, "notes": ["Our DFT code projects the states on free atoms' orbitals, made orthogonal by Löwdin's method, and our own script averages over energy, so counts and shares are approximate.", "A shell's centre is the mean energy of the middle 80% of its filled states, over all its element's atoms, and its marks are the means around their 10% and 90% points. Its count includes its share of the bonds, so a formally empty shell has one too.", "Energies are from the Fermi level, and states are counted down to −17 eV. A shell may have gaps between its marks, so its centre is a mean and needn't be a level. Weight in a distant band can pull a mark far out, and the centre too.", "Densities of states are of both spins, and are converged to about 5%, except beside narrow peaks and in dips. Those at the Fermi level are averaged over about 0.1 eV, so beside a steep edge they take in its tail.", "The rest of the states lies in shells that aren't named, such as most elements' outer s, or in no orbital, as between the atoms. Most metals' empty p shells aren't projected on, so their neighbours' counts and shares take in part of that weight.", "The empty d shells of Sr and Ca are projected on for the shares, and not for the counts.", "The d shells of Sr and Ca are wide enough to take in part of the neighbours' states, so their weight at the Fermi level can be too high.", "These states are calculated without spin–orbit coupling, which would split Sn 5p.", "The remaining notes are on the crystal's structure and ground state.", "r²SCAN puts grey tin, the reference for Sn, about 0.1 eV per atom too far below white tin, the metal (against the real difference in Mehl et al., arXiv:2010.07168). So a metal's formation energy can be about 0.1 eV too high for each Sn atom, as our fit to measured intermetallics also finds, with a wide scatter. That changes its energy above the hull only where elemental Sn is a competing phase."], "values": {"filled_shells": {"Sn 5s": {"electrons_per_atom": 1.7, "centre_eV": -6.88, "lower_mark_eV": -9.6, "upper_mark_eV": -2.3}, "Sn 5p": {"electrons_per_atom": 2.7, "centre_eV": -2.76, "lower_mark_eV": -7.4, "upper_mark_eV": -0.7}}, "states_at_the_fermi_level_per_eV_per_atom": 0.27, "mean_states_per_eV_per_atom_in_ranges_from_the_fermi_level": {"−1.5 to 0 eV": 0.48, "−0.3 to 0 eV": 0.28, "0 to 0.3 eV": 0.34, "0 to 1.5 eV": 0.49}, "shares_at_the_fermi_level_percent": {"Sn 5p": 69, "Ca 3d": 12, "Sn 5s": 8, "Sr 4d": 7, "the rest": 4}, "states_at_the_fermi_level_per_eV_per_atom_of_its_element": {"Sr 4d": 0.21, "Ca 3d": 0.19, "Sn 5s": 0.03, "Sn 5p": 0.24}}, "structure": {"cell": {"a": 4.785, "c": 14.274}, "sites": [["Sr", "1a", 0, 0, 0], ["Ca", "2g", 0, 0, 0.3357], ["Sn", "1c", 0.5, 0.5, 0], ["Sn", "2e", 0, 0.5, 0.5], ["Sn", "2h", 0.5, 0.5, 0.3356], ["Sn", "4i", 0, 0.5, 0.1719]], "relaxed_in": "r²SCAN", "starting_structure": "a calculated one from the Alexandria database"}, "ground_state": {"method": "r²SCAN", "program": "our DFT code", "energy_above_hull_meV_per_atom": 65, "magnetic_order": "none"}, "notes_on_the_results": {"notes": ["Within 1.5 eV of the Fermi level the density of states, per eV and atom and averaged over about 0.1 eV, is highest (0.63) at +0.50 eV. Within 1.5 eV of the Fermi level it is lowest (0.23) at −0.05 eV."]}, "run_times": {"this_property": ["Our DFT code, r²SCAN single point with density of states, 2 runs (12 atoms, 192 k-points, 980-point k-mesh for the density of states): 24 to 30 s each on 16 vCPUs (AMD EPYC).", "Of these, the runs added for the analysis of the shells (methods run: r²SCAN) used 8.0 vCPU-minutes.", "Of these, the runs added for the analysis of the Fermi level (methods run: r²SCAN) used 6.4 vCPU-minutes.", "A calculation may also rest on runs that weren't added for it."]}}